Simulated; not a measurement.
{"formula": "AuIn5S8", "space_group": "F-43m", "property": "piezoelectric response", "method": {"name": "r²SCAN, from the Berry phases and stresses of strained cells, the Born charges and the vibrations at Γ, at 0 K", "program": "dft", "known_error": "In our tests of r²SCAN on three crystals like wurtzite, d₃₃ was 2 to 20% from the measured one, and a soft crystal's coefficients, or those whose electrons' and atoms' parts largely cancel, can be much further off."}, "notes": ["The coefficients are the independent ones of one domain, in Voigt's notation, with x along a and y in the plane of a and b. e is for a held strain, and d for a free crystal. Both change sign in the inverted crystal.", "The values leave out spin–orbit coupling.", "The remaining notes are on the crystal's structure and ground state.", "The ground state's two gaps alone don't show whether spin–orbit coupling has inverted the bands."], "caution": "Some of these results are doubtful; see the notes after them.", "structure": {"cell": {"a": 10.857}, "sites": [["Au", "4a", 0, 0, 0], ["In", "4c", 0.25, 0.25, 0.25], ["In", "16e", 0.6305, 0.6305, 0.6305], ["S", "16e", 0.3838, 0.3838, 0.3838], ["S", "16e", 0.8684, 0.8684, 0.8684]], "relaxed_in": "r²SCAN", "starting_structure": "a calculated one from the Alexandria database"}, "values": {"largest_longitudinal_e_C_per_m2": null, "largest_longitudinal_d_pC_per_N": null, "largest_shear_d_pC_per_N": null, "size_of_hydrostatic_d_pC_per_N": null, "largest_longitudinal_g_mV_m_per_N": null, "largest_thickness_coupling_k2_percent": null, "largest_shear_thickness_coupling_k2_percent": null, "largest_clamped_film_e31f_C_per_m2": null, "largest_harvesting_figure_GPa": null, "e_C_per_m2": null, "d_pC_per_N": null}, "ground_state": {"method": "r²SCAN", "program": "dft", "energy_above_hull_meV_per_atom": 22, "magnetic_order": "none"}, "notes_on_the_results": {"notes": ["Those differ slightly, which adds to the error of any difference between the runs, and can by itself fail a check.", "The numbers that follow are only as calculated, and are too unsure to count as results. In r²SCAN the least direct gap is only 0.28 eV, under our limit of 0.3 eV, below which the response to a field may not be converged.", "Piezoelectric stress coefficient: e₁₄ = −0.22 C/m². Strain coefficient, for a free crystal, as calculated but too unsure to count: d₁₄ = −6.6 pC/N.", "Elastic constants, with the atoms free and no field: C₁₁ = 92.7, C₁₂ = 69.0 and C₄₄ = 33.4 GPa.", "The longitudinal e is largest in size along [111], at −0.26 C/m². Of that, −0.04 comes from the electrons with the atoms held, and −0.22 from the atoms' shifts, to which the vibration at 37 cm⁻¹ (73% Au and 18% In, by kinetic energy) gives −0.28.", "A plate's most nearly longitudinal thickness vibration has a coupling k² of up to 0.4%, with the plate's normal along [111]. Along it, the static permittivity with the cell held is 15.1, and the stiffness against stretching is 121 GPa. A shear thickness vibration's k² is up to 1.1%, with the normal along [110]. Its motion is along (x, y, z) = (0.00, 0.00, 1.00), with an e of 0.22 C/m² in size and a stiffness at zero field of 33.4 GPa. The static permittivity along that normal is 15.1.", "In a film that its substrate holds in the plane, the transverse coefficient e₃₁,f, which is the charge on its faces for a stretch in the plane, is up to 0.24 C/m² in size, with the film's normal along [111]. With that normal, e₃₁,f is +0.24 C/m² for any stretch in the plane. Of the +0.24, +0.04 comes from the electrons with the atoms held, and +0.20 from the atoms' shifts, to which the vibration at 37 cm⁻¹ (73% Au and 18% In, by kinetic energy) gives +0.27. The harvesting figure e₃₁,f²/ε is up to 0.44 GPa, with the normal along [111], where the film's relative permittivity is 15.2.", "In size, the largest longitudinal d is 3.8 pC/N, along [111]. The largest voltage coefficient g of a plate with electrodes on its faces, which is d over the free crystal's permittivity, both along its normal, is 28.2 mV m/N, along [111]. The largest shear coefficient of any cut is 6.6 pC/N in size, with the field along [001], and the shear in the plane normal to the field. The crystal isn't polar, so an equal pressure on all sides gives no polarisation.", "The remaining notes are on the crystal's structure and ground state.", "In r²SCAN, a gap as narrow as this crystal's is often half the real one, or less."]}, "run_times": {"this_property": ["r²SCAN DFPT Γ-point phonons, permittivity and Born charges with their ground state (14 atoms, 5×5×5 k-mesh, further k-points of its own for the field's response): 1.9 min on 16 vCPUs (Intel Xeon).", "r²SCAN single point with Berry-phase polarisation, 2 runs (14 atoms, 6×6×6 k-mesh): 32 to 72 s each on 4 vCPUs (Intel Xeon).", "r²SCAN single point with Berry-phase polarisation (14 atoms, 6×6×6 k-mesh): 2.9 min on 4 vCPUs (Intel Xeon).", "Together these used 49 vCPU-minutes."]}}